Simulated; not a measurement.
{"material": "amorphous SiO₂/largely crystalline HfO₂ with an oxide layer of 75% Gd and 25% Ge", "family": "dipole layers between amorphous silica and largely crystalline hafnia", "design": {"dopant": "Ge", "codopant": "Gd", "share": 75}, "added_cations_1e14_per_cm2": {"Gd": 5.44, "Ge": 1.81}, "method": "Learned potentials made this structure. NEP89 quenched the two films, and PET-MAD relaxed them, and then, with every mass set to 25 u, melted the middle of the stack at 5000 K, held it at 3200 K for 4.5 ps, cooled it to 1400 K in 9 ps and then to 100 K, and relaxed it. r²SCAN in VASP at 420 eV (PAW, Γ point, dipole correction) then relaxed it for up to 12 steps, towards 0.12 eV/Å. Atoms tagged 0 stayed where the potentials put them, and those tagged 2 moved as one body. A threshold shift is the vacuum step of a blank, which is the same stack with a layer of HfO₂, less this stack's. The learned potential is poor for open 4f shells, so it melted Y in place of Gd, and only the DFT relaxation tells the two apart. There Gd is trivalent, with its 4f electrons held in the core, so their levels are left out of the gap. Our DFT code has no PAW file of Eu, Gd or Yb with 4f in the core, so VASP calculated these cells. The undoped ones are our DFT code's.", "check_against_measurements": "This method missed its check: for six elements, differences between mean shifts were 0.32 V off, where 0.25 was allowed and predicting no change gives 0.44. That supports a large change's direction, and not its size. The other quantities are unchecked. Measured with Gd alone, in other stacks: about −0.35 V from a cap of unknown dose, though +0.11 V without the gate's silicon overlayer (Caraveo-Frescas et al., Applied Physics Letters, 2012). No measured shift was compared for Ge.", "limits": "There is no silicon channel, gate metal or fixed charge, and the layer was put at the interface by hand. The potentials have no explicit long-range electrostatics. PET-MAD's energies favour large dipoles more than r²SCAN's do, so it probably exaggerates differences between layers. The slab's free faces can set its gap. The melt's height is fixed by an assumed volume for each oxide, which the added thickness mostly repeats.", "note": "This is one small glass. Its step scatters from glass to glass by 0.6 to 1.2 V, depending on the layer, so only the mean of many is a prediction. A state's shares are of its weight inside VASP's PAW spheres, and another division would give other shares.", "zero_of_the_shifts": "The blank only adds HfO₂ to HfO₂, which should shift nothing, yet its vacuum step lies 0.26 ± 0.05 V from that of the stack with no layer, for an unknown cause. So the zero of these shifts is unsure by about that much, and those from the blank were mostly more negative than the measured ones.", "threshold_shift_of_all_cells_V": {"mean": -0.382, "standard_error": 0.074, "cells": 127, "mean_from_the_stack_with_no_layer": -0.122}, "r2SCAN": {"vacuum_step_hafnia_less_silica_eV": -2.445, "slab_gap_eV": 3.211, "highest_filled_state_shares": {"O": 0.96, "Si": 0.01, "Hf": 0.0, "Gd": 0.03, "Ge": 0.0}, "lowest_empty_state_shares": {"O": 0.18, "Si": 0.0, "Hf": 0.81, "Gd": 0.01, "Ge": 0.0}, "threshold_shift_V": 1.649, "largest_force_left_eV_per_angstrom": 0.1, "dopants": {"Gd": {"effective_coordination_number": 5.06, "oxygen_bond_angstrom": 2.309, "share_of_its_oxygens_on_Si": 0.46, "share_of_its_oxygens_on_Hf": 0.5}, "Ge": {"effective_coordination_number": 3.98, "oxygen_bond_angstrom": 1.752, "share_of_its_oxygens_on_Si": 0.0, "share_of_its_oxygens_on_Hf": 0.5}}, "Si_O_Si_bridges": 40, "oxygens_on_one_Si": 16, "O_O_bonds": 0}, "structure_from_the_learned_potentials": {"cell_angstrom": [10.5, 10.5, 29.0], "elements": "O Si O O Si O O O Si O O O Si Si O O Si O O Si Si Si O O O O O O O Si Si O O Si O Si Si O Si O O O O O O O Si O O Si O Si O Si O Si O O O Si O O O Si O O Si Si O O O O O O Hf O O Hf O Hf O Hf O O Hf O O O O O O Hf O O Hf Hf O O Hf O Hf O O O O O O Hf Hf Hf O Hf O Hf Hf O Hf O O O O Hf O O O Hf Hf O O Hf O O O Hf O O Hf O O O Hf O O O Gd O O O Gd Gd Ge O O Gd O O Gd O O O O Ge O Gd O", "tags": "111010011110011110000000011011011100110100001000111110100110100100001011222122221211212122112121111122112111112221121122112212211222121112221221111111111111111111111", "positions_angstrom": [[9.756, 9.399, 10.248], [1.917, 1.36, 16.62], [5.975, 6.182, 9.124], [5.727, 4.44, 7.251], [2.533, 7.897, 10.965], [9.86, 3.636, 5.852], [4.069, 10.345, 7.59], [7.661, 7.923, 10.352], [2.247, 2.09, 13.884], [6.813, 3.741, 9.522], [4.778, 7.624, 13.604], [3.89, 1.062, 5.248], [5.192, 7.603, 6.036], [7.211, 2.158, 9.505], [0.979, 4.87, 10.14], [3.274, 5.689, 8.968], [1.64, 5.934, 9.157], [2.062, 2.992, 5.6], [9.553, 6.292, 6.009], [6.739, 4.906, 8.409], [4.602, 10.347, 6.045], [10.162, 10.208, 6.477], [0.714, 2.523, 7.788], [4.682, 3.587, 5.163], [3.867, 2.398, 7.506], [1.839, 0.972, 15.039], [3.52, 3.795, 11.76], [0.279, 1.008, 5.68], [8.75, 2.099, 8.897], [8.597, 8.687, 9.335], [3.622, 2.554, 5.886], [1.508, 7.404, 9.854], [5.004, 1.576, 11.996], [8.948, 9.338, 16.618], [6.201, 0.14, 6.212], [4.479, 6.776, 8.879], [0.429, 10.212, 11.06], [0.525, 1.161, 10.219], [4.22, 1.172, 8.532], [3.45, 1.507, 9.928], [7.399, 4.626, 5.275], [4.439, 8.884, 5.338], [8.222, 4.952, 7.722], [5.248, 6.187, 5.241], [5.877, 1.378, 8.886], [1.017, 6.368, 7.717], [5.783, 4.693, 5.659], [9.318, 7.638, 8.345], [6.274, 5.588, 12.638], [4.131, 3.232, 15.7], [2.382, 1.54, 12.37], [3.599, 2.193, 11.446], [1.829, 0.197, 17.744], [8.778, 4.847, 6.176], [7.221, 1.326, 13.615], [7.301, 9.563, 6.715], [8.658, 9.953, 5.936], [1.344, 3.44, 14.02], [1.915, 9.398, 11.222], [10.303, 7.266, 7.101], [7.426, 1.638, 11.022], [10.142, 0.188, 8.031], [4.367, 7.405, 7.406], [6.487, 1.022, 12.185], [7.586, 9.566, 8.318], [0.325, 8.695, 6.447], [10.347, 1.604, 8.799], [0.586, 2.57, 6.172], [6.442, 5.127, 17.732], [6.732, 8.081, 6.313], [6.638, 9.902, 12.151], [4.138, 7.806, 10.23], [8.751, 9.501, 21.822], [5.252, 6.778, 22.021], [1.752, 8.252, 23.407], [5.752, 7.813, 16.26], [3.494, 1.856, 23.831], [10.498, 0.416, 22.301], [5.245, 4.249, 21.825], [10.498, 5.665, 22.308], [9.165, 10.399, 17.89], [5.254, 8.252, 23.412], [3.376, 5.35, 20.24], [10.411, 2.902, 19.563], [7.0, 0.414, 22.308], [0.01, 5.647, 20.176], [6.998, 1.854, 23.836], [7.851, 2.873, 18.825], [0.002, 9.547, 23.774], [1.75, 6.778, 22.019], [7.879, 9.96, 15.593], [8.966, 4.35, 19.656], [1.748, 1.528, 22.015], [6.163, 1.07, 17.493], [8.746, 3.001, 23.412], [8.858, 9.238, 19.682], [3.346, 0.514, 20.198], [7.821, 5.254, 15.032], [9.442, 1.951, 17.99], [9.362, 4.512, 17.534], [1.746, 3.0, 23.408], [7.005, 9.548, 23.784], [3.571, 4.739, 15.516], [0.66, 2.375, 16.913], [3.501, 7.108, 23.831], [7.085, 0.324, 20.204], [8.349, 2.182, 16.233], [5.276, 4.773, 19.58], [1.289, 7.822, 15.555], [1.568, 6.513, 19.196], [10.498, 1.853, 23.832], [3.5, 5.665, 22.306], [8.751, 6.778, 22.02], [5.457, 1.014, 19.238], [1.698, 9.824, 19.597], [8.748, 1.531, 22.019], [6.66, 7.149, 17.785], [4.942, 9.654, 18.658], [3.504, 9.55, 23.783], [0.003, 7.106, 23.835], [1.885, 4.685, 18.299], [6.543, 1.051, 15.573], [5.257, 9.499, 21.826], [5.25, 1.527, 22.022], [10.437, 0.206, 20.184], [8.753, 8.252, 23.409], [6.999, 5.663, 22.309], [7.122, 5.304, 20.231], [3.805, 2.49, 14.293], [3.499, 0.414, 22.305], [6.989, 4.296, 23.786], [1.756, 9.499, 21.822], [2.844, 8.104, 19.709], [5.246, 3.002, 23.411], [5.183, 10.256, 14.956], [0.184, 8.284, 19.445], [4.913, 8.382, 20.008], [8.74, 4.251, 21.828], [7.003, 7.104, 23.837], [1.746, 4.249, 21.825], [7.626, 4.041, 16.52], [10.491, 4.296, 23.782], [3.495, 4.299, 23.783], [4.563, 2.941, 19.322], [2.202, 3.243, 19.809], [5.75, 3.086, 15.837], [8.504, 8.061, 17.515], [10.351, 10.362, 12.551], [0.854, 5.014, 12.314], [4.164, 5.393, 13.246], [4.724, 8.589, 15.052], [7.92, 7.635, 13.313], [1.205, 6.859, 17.235], [8.542, 9.723, 13.405], [1.046, 6.18, 14.56], [5.009, 6.736, 18.908], [6.162, 7.812, 11.745], [10.206, 9.062, 15.651], [9.286, 5.21, 12.601], [3.062, 8.536, 15.575], [3.234, 2.37, 16.817], [7.896, 5.859, 13.365], [7.07, 8.146, 19.647], [1.171, 4.617, 16.209], [2.578, 6.752, 12.146]]}, "structure_after_r2SCAN": {"cell_angstrom": [10.5, 10.5, 29.0], "elements": "O Si O O Si O O O Si O O O Si Si O O Si O O Si Si Si O O O O O O O Si Si O O Si O Si Si O Si O O O O O O O Si O O Si O Si O Si O Si O O O Si O O O Si O O Si Si O O O O O O Hf O O Hf O Hf O Hf O O Hf O O O O O O Hf O O Hf Hf O O Hf O Hf O O O O O O Hf Hf Hf O Hf O Hf Hf O Hf O O O O Hf O O O Hf Hf O O Hf O O O Hf O O Hf O O O Hf O O O Gd O O O Gd Gd Ge O O Gd O O Gd O O O O Ge O Gd O", "tags": "111010011110011110000000011011011100110100001000111110100110100100001011222122221211212122112121111122112111112221121122112212211222121112221221111111111111111111111", "positions_angstrom": [[9.744, 9.433, 10.28], [1.898, 1.378, 16.488], [5.975, 6.187, 9.141], [5.727, 4.44, 7.251], [2.53, 7.89, 10.923], [9.86, 3.636, 5.852], [4.069, 10.345, 7.59], [7.72, 7.925, 10.37], [2.185, 2.145, 13.775], [6.808, 3.74, 9.52], [4.799, 7.652, 13.56], [3.89, 1.062, 5.248], [5.192, 7.603, 6.036], [7.215, 2.158, 9.468], [0.967, 4.757, 10.023], [3.279, 5.684, 8.966], [1.64, 5.88, 9.123], [2.062, 2.992, 5.6], [9.553, 6.292, 6.009], [6.739, 4.906, 8.409], [4.602, 10.347, 6.045], [10.162, 10.208, 6.477], [0.714, 2.523, 7.788], [4.682, 3.587, 5.163], [3.867, 2.398, 7.506], [1.774, 1.026, 14.913], [3.451, 3.831, 11.676], [0.279, 1.008, 5.68], [8.755, 2.105, 8.868], [8.614, 8.701, 9.328], [3.622, 2.554, 5.886], [1.453, 7.306, 9.908], [4.997, 1.672, 11.939], [8.954, 9.317, 16.405], [6.201, 0.14, 6.212], [4.479, 6.776, 8.879], [0.476, 10.234, 11.032], [0.542, 1.175, 10.203], [4.22, 1.172, 8.532], [3.429, 1.492, 9.904], [7.399, 4.626, 5.275], [4.439, 8.884, 5.338], [8.222, 4.952, 7.722], [5.248, 6.187, 5.241], [5.871, 1.381, 8.875], [1.017, 6.368, 7.717], [5.783, 4.693, 5.659], [9.318, 7.638, 8.345], [6.249, 5.574, 12.559], [4.125, 3.244, 15.612], [2.36, 1.562, 12.285], [3.574, 2.235, 11.379], [1.802, 0.139, 17.513], [8.778, 4.847, 6.176], [7.225, 1.349, 13.511], [7.301, 9.563, 6.715], [8.658, 9.953, 5.936], [1.265, 3.477, 13.929], [1.946, 9.406, 11.109], [10.303, 7.266, 7.101], [7.44, 1.605, 10.967], [10.142, 0.188, 8.031], [4.367, 7.405, 7.406], [6.449, 1.035, 12.106], [7.586, 9.566, 8.318], [0.325, 8.695, 6.447], [10.347, 1.604, 8.799], [0.586, 2.57, 6.172], [6.343, 5.111, 17.513], [6.732, 8.081, 6.313], [6.533, 9.914, 12.071], [4.107, 7.831, 10.166], [8.724, 9.671, 21.542], [5.225, 6.948, 21.741], [1.726, 8.423, 23.127], [5.839, 7.91, 16.141], [3.467, 2.027, 23.551], [10.472, 0.586, 22.021], [5.218, 4.419, 21.544], [10.472, 5.835, 22.028], [9.145, 10.376, 17.679], [5.227, 8.422, 23.132], [3.369, 5.525, 19.982], [10.359, 3.047, 19.395], [6.973, 0.584, 22.028], [-0.009, 5.804, 19.939], [6.971, 2.024, 23.556], [7.89, 3.024, 18.551], [-0.025, 9.718, 23.494], [1.723, 6.948, 21.739], [7.854, 9.941, 15.42], [8.983, 4.513, 19.378], [1.722, 1.699, 21.735], [6.236, 1.186, 17.345], [8.719, 3.171, 23.132], [8.896, 9.275, 19.445], [3.223, 0.775, 19.942], [7.77, 5.25, 14.964], [9.448, 1.898, 17.942], [9.311, 4.789, 17.333], [1.719, 3.17, 23.128], [6.978, 9.718, 23.504], [3.579, 4.758, 15.492], [0.667, 2.387, 16.906], [3.474, 7.278, 23.551], [7.03, 0.505, 19.972], [8.448, 2.186, 16.135], [5.252, 4.918, 19.319], [1.314, 7.902, 15.39], [1.616, 6.595, 19.011], [10.471, 2.023, 23.552], [3.473, 5.835, 22.026], [8.724, 6.949, 21.74], [5.403, 1.167, 19.012], [1.713, 9.896, 19.37], [8.722, 1.701, 21.739], [6.756, 7.106, 17.565], [4.803, 9.85, 18.468], [3.477, 9.721, 23.502], [-0.024, 7.276, 23.555], [1.837, 4.778, 18.128], [6.59, 1.054, 15.426], [5.23, 9.669, 21.546], [5.223, 1.697, 21.742], [10.402, 0.376, 19.866], [8.726, 8.422, 23.129], [6.972, 5.834, 22.029], [7.111, 5.49, 19.943], [3.728, 2.57, 14.191], [3.472, 0.585, 22.025], [6.962, 4.467, 23.506], [1.729, 9.67, 21.541], [2.878, 8.222, 19.507], [5.219, 3.172, 23.13], [5.154, 10.346, 14.884], [0.202, 8.393, 19.298], [4.97, 8.501, 19.722], [8.713, 4.421, 21.548], [6.976, 7.274, 23.556], [1.719, 4.419, 21.545], [7.608, 3.991, 16.424], [10.464, 4.466, 23.502], [3.468, 4.47, 23.502], [4.569, 3.089, 19.077], [2.19, 3.246, 19.57], [5.753, 3.077, 15.658], [8.578, 8.021, 17.3], [10.475, 10.38, 12.546], [0.83, 5.026, 12.191], [4.151, 5.387, 13.231], [4.746, 8.656, 14.969], [7.901, 7.62, 13.263], [1.217, 6.993, 17.087], [8.566, 9.702, 13.206], [1.053, 6.256, 14.425], [5.044, 6.865, 18.635], [6.099, 7.791, 11.646], [10.21, 9.098, 15.429], [9.255, 5.185, 12.55], [3.088, 8.595, 15.491], [3.249, 2.33, 16.719], [7.861, 5.849, 13.296], [7.071, 8.295, 19.348], [1.007, 4.714, 16.077], [2.629, 6.782, 12.122]]}, "run_times": ["melt and quench of 2 cells with the learned potential PET-MAD, 64 runs (165 atoms): 3,140 to 6,475 s each on 4 vCPUs (AMD EPYC, Intel Xeon).", "r²SCAN relaxation in VASP, 128 runs (165 atoms): 1,196 to 7,557 s each on 16 vCPUs (AMD EPYC, Intel Xeon).", "HSE06 single point in VASP, 4 runs (165 atoms): 1,632 to 2,377 s each on 16 vCPUs (AMD EPYC)."]}